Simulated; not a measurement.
{"formula": "BaCu2Si", "space_group": "R-3m", "property": "surface energy and work function", "of": {"face": "(1 0 -1 1)", "termination": "half a plane of Si, with Cu at 1.11 Å beneath it as cut"}, "method": {"name": "r²SCAN on a slab", "program": "dft", "known_error": "In our r²SCAN tests, work functions were 0.2 eV too low on average and up to 0.7 (37 faces of 16 crystals), and five elements' mean surface energies within 21% of measurement; compounds' are untested."}, "notes": ["The surface stress is rough: in our test on one face of a metal, it went from 0.8 to 1.9 N/m with the mesh and the thickness.", "The cut leaves half of one plane on each side, and a face that ends in a whole plane can have very different values.", "The cut breaks 12.5 Ba–Si (3.71 Å), 12.5 Cu–Si (2.43 Å), 8.3 Ba–Cu (3.47 Å) and 4.2 Cu–Cu (2.49 Å) bonds per nm², for the two new faces together.", "The slab is bare and stoichiometric. A learned potential (PET-OMat) chose its cut and starting positions, from which r²SCAN relaxed it. A reconstruction may have been missed, and no other thickness was tried."], "structure": {"cell": {"a": 4.164, "c": 16.956}, "sites": [["Ba", "3a", 0, 0, 0], ["Cu", "6c", 0, 0, 0.1861], ["Si", "3b", 0, 0, 0.5]], "relaxed_in": "r²SCAN", "starting_structure": "a calculated one from the Alexandria database", "slab": {"atoms": 32, "thickness_A": 14.1, "surface_cell": {"a": 6.14, "b": 8.33, "gamma": 70.2}}}, "values": {"surface_energy_J_per_m2": 0.97, "work_function_eV": 3.48, "tensile_surface_stress_averaged_over_directions_N_per_m": 0.3, "outer_atoms_move_out_from_slab_middle_A": {"Si": -0.34}}, "ground_state": {"method": "r²SCAN", "program": "dft", "energy_above_hull_meV_per_atom": 0, "magnetic_order": "none"}, "notes_on_the_results": {"notes": ["Another cut of this face gives 1.09 J/m², as the mean of its two sides."]}, "run_times": {"this_property": ["The learned potential PET-OMat, first guess at the structure, which DFT may not use (4 atoms): 9 s on 4 vCPUs (AMD EPYC).", "The learned potential PET-OMat, screening and relaxations of candidate slabs, 3 runs (at most 112 atoms): from 29 s (1 face) to 3.5 min (13 faces) on 16 vCPUs (AMD EPYC), summing to 4.6 min.", "r²SCAN relaxation in a fixed cell, 5 runs (cell with vacuum): from 26 s (24 atoms, 45 k-points, 5 steps) to 62 s (32 atoms, 36 k-points, 5 steps) on 16 vCPUs (AMD EPYC), summing to 3.5 min.", "r²SCAN single point, 8 runs: from 17 s (8 atoms, 1,235 k-points) to 65 s (24 atoms, 104 k-points, cell with vacuum) on 16 vCPUs, summing to 5.1 min.", "r²SCAN single point, 2 runs (4 atoms): 60 s (2,496 k-points) and 78 s (3,211 k-points) on 4 vCPUs (AMD EPYC).", "Together these used 3.7 vCPU-hours.", "These runs were for 5 cuts of its faces together."]}}